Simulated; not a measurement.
{"material": "AlN with Mg on 16.7% of the cation sites and Ti on 16.7% of the cation sites, as a (0001) film at +3% biaxial strain", "series": ["AlN with n Mg on cation sites and n Ti on cation sites, in a cell of 48 formula units, as a film at +3% strain: the number n changes", "AlN with 8 Mg on cation sites and 8 Ti on cation sites, in a cell of 48 formula units, as a film: the strain changes", "AlN with 8 X on cation sites and 8 Ti on cation sites, in a cell of 48 formula units, as a film at +3% strain: the element X changes", "AlN with 8 Mg on cation sites and 8 X on cation sites, in a cell of 48 formula units, as a film at +3% strain: the element X changes"], "method": "Plane-wave PAW DFT in our DFT code, with static nuclei, in a neutral periodic cell of 48 formula units, Al32Mg8Ti8N48. Structures were searched with the learned potential PET-MAD, which also proposed the steps, and relaxed on r²SCAN+rVV10's forces at the k-point (¼, ¼, ¼). Values in r²SCAN, PBEsol and LDA are each relaxed again in that functional, on its own lattice, and HSE06's are single points on the r²SCAN+rVV10 structures. Energies, gaps and charges are taken on four k-points that include Γ, after a search for lower electronic states, which also tries spin in the main method, and in the others if the gap is narrow. A gap is between the last filled and the first empty level there, a defect's included. The smooth cutoff is centred at 570 eV, or 510 eV in HSE06. The film is a bulk cell with no surfaces, whose plane is held at this strain from the same composition's stress-free wurtzite phase (positive is tensile). Its height is free. The cations are in one fixed quasi-random arrangement. Coordinations are Hoppe's effective ones, with their weighted bond lengths. The layered structure is the wurtzite's own cell, relaxed with each column's mean buckling held at zero, so it needn't be a minimum. Two cells' levels are lined up by the mean electrostatic potential at their N atoms. There is no vibrational, surface or interface energy.", "known_errors": ["The checks against measurements give mean differences, for r²SCAN+rVV10 unless another method is named. Our marks were set beforehand. A value's is in brackets, and changes between compositions or stresses have to be within 50% of their size, with 80% going the right way.", "The lattice constant a, against AlScN and GaScN films: 0.8% off on 13 values (mark 1%); the changes are 31% off; 9 of 9 go the right way. This met our marks.", "The ratio c/a, against AlScN, AlBN, GaScN and ZnMgO films: 0.9% off on 20 values (mark 1.5%); the changes are 33% off; 12 of 12 go the right way. This met our marks.", "The HSE06 gap, against AlScN, AlBN, AlYN and ZnMgO films: 12% off on 13 values (mark 10%); the changes are 39% off; 7 of 8 go the right way. This missed our marks.", "The dopant's share past which rock salt is lower than wurtzite, against where it first appears in films: 33% off on 4 values (mark 25%). This missed our marks. It's 49% against 35 to 40% in AlScN, 37% against 58% in ZnMgO, and 19% against 30% in AlCrN.", "Other dopants weren't checked, nor the effects of vacancies or strain.", "VASP's r²SCAN+rVV10 differs by 1% on 7 energies (of 339 meV per formula unit on average).", "In undoped crystals, on 33 energies (of 350 meV per formula unit on average), the differences from the RPA are 3% for r²SCAN+rVV10, 5% for r²SCAN, 9% for PBEsol, 6% for LDA and 4% for HSE06.", "A doped cell's stress-free phases are searched twice, the second time harder. So a lower form may remain.", "Another quasi-random arrangement of the dopants changed 36 energies between phases by 5% on average, and 27 meV per formula unit at most."], "energy_over_the_wurtzite_phase_meV_per_formula_unit": {"layered hexagonal (held flat)": {"r²SCAN+rVV10": 67.9, "r²SCAN": 78.3, "PBEsol": 44.2, "LDA": 32.7, "HSE06": 71.0, "methods_agree_on_the_sign": "yes"}}, "lowest_of_these": {"r²SCAN+rVV10": "wurtzite", "r²SCAN": "wurtzite", "PBEsol": "wurtzite", "LDA": "wurtzite", "HSE06": "wurtzite"}, "changes": {"from": "AlN with Mg on 16.7% of the cation sites and Ti on 16.7% of the cation sites, as a (0001) film at 0% biaxial strain", "the layered hexagonal (held flat) phase's energy over the wurtzite phase's, in meV per formula unit": {"r²SCAN+rVV10": -184.9, "r²SCAN": -183.4, "PBEsol": -175.6, "LDA": -181.1, "HSE06": -182.3, "methods_agree_on_the_sign": "yes"}, "the wurtzite phase's gap, in eV": {"r²SCAN+rVV10": -0.08, "r²SCAN": -0.06, "PBEsol": -0.08, "LDA": -0.11, "HSE06": -0.07, "methods_agree_on_the_sign": "yes"}, "the wurtzite phase's last filled and first empty levels, in eV": {"HSE06": [0.11, 0.04]}}, "phases": {"wurtzite": {"search": "PET-MAD relaxed 17 starts, of which 17 kept this phase, and r²SCAN+rVV10 refined 1.", "r²SCAN+rVV10": {"a_A": 3.281, "c_A": 4.835, "c_over_a": 1.474, "mean_u": 0.4019, "least_and_most_buckling_of_a_column_A": [0.3, 0.56], "volume_per_cation_site_A3": 22.54, "by_element": {"Al": {"coordination": 3.9, "bond_A": 1.915, "bader_charge_e": 2.49}, "Mg": {"coordination": 4.0, "bond_A": 2.081, "bader_charge_e": 1.7}, "Ti": {"coordination": 3.9, "bond_A": 1.94, "bader_charge_e": 2.05}, "N": {"coordination": 3.8, "bond_A": 1.937, "bader_charge_e": -2.29}}, "mean_stress_in_the_plane_GPa": 9.0}, "r²SCAN": {"a_A": 3.285, "c_A": 4.854}, "PBEsol": {"a_A": 3.289, "c_A": 4.815}, "LDA": {"a_A": 3.263, "c_A": 4.755}, "gap_eV": {"r²SCAN+rVV10": 1.74, "r²SCAN": 1.76, "PBEsol": 1.48, "LDA": 1.43, "HSE06": 2.67}}, "layered hexagonal (held flat)": {"r²SCAN+rVV10": {"a_A": 3.281, "c_A": 4.279, "c_over_a": 1.304, "mean_u": 0.5, "least_and_most_buckling_of_a_column_A": [0.0, 0.0], "volume_per_cation_site_A3": 19.95, "by_element": {"Al": {"coordination": 4.2, "bond_A": 1.914, "bader_charge_e": 2.52}, "Mg": {"coordination": 4.6, "bond_A": 2.042, "bader_charge_e": 1.7}, "Ti": {"coordination": 4.4, "bond_A": 1.95, "bader_charge_e": 2.05}, "N": {"coordination": 4.3, "bond_A": 1.937, "bader_charge_e": -2.31}}, "mean_stress_in_the_plane_GPa": -11.6}, "r²SCAN": {"a_A": 3.285, "c_A": 4.289}, "PBEsol": {"a_A": 3.289, "c_A": 4.276}, "LDA": {"a_A": 3.263, "c_A": 4.231}, "gap_eV": {"r²SCAN+rVV10": 0.69, "r²SCAN": 0.7, "PBEsol": 0.44, "LDA": 0.39, "HSE06": 1.51}, "last_filled_and_first_empty_levels'_shifts_from_the_wurtzite_phase_eV": {"HSE06": [0.58, -0.57]}}}, "r²SCAN+rVV10_structure_of_the_wurtzite_phase": {"cell_A": [[9.844, 0.0, 0.0], [0.0, 11.366, 0.0], [0.0, 0.0, 9.67]], "fractional_positions": {"Al": "0.9955 0.0029 0.0017; 0.1668 0.2445 0.0042; 0.0038 0.1623 0.2529; 0.9943 0.0025 0.5044; 0.1641 0.2500 0.5047; 0.9993 0.1687 0.7517; 0.1631 0.4126 0.7483; 0.9925 0.6701 0.2546; 0.1643 0.9248 0.2516; 0.9978 0.4979 0.5088; 0.9932 0.6676 0.7459; 0.1644 0.9215 0.7504; 0.3307 0.1651 0.2553; 0.5029 0.4095 0.2544; 0.5031 0.2464 0.5096; 0.3360 0.4991 0.0054; 0.5042 0.7495 0.9960; 0.5041 0.9248 0.2552; 0.5106 0.7553 0.5045; 0.5017 0.9127 0.7541; 0.8349 0.2450 0.9988; 0.6654 0.1621 0.2533; 0.6686 0.9990 0.5031; 0.8331 0.2445 0.5037; 0.6685 0.1654 0.7504; 0.8310 0.4139 0.7504; 0.6617 0.4980 0.9970; 0.8316 0.9232 0.2539; 0.6704 0.5003 0.5052; 0.8305 0.7551 0.5043; 0.6702 0.6666 0.7555; 0.8354 0.9223 0.7551", "Mg": "0.1658 0.4106 0.2442; 0.3382 0.9980 0.9924; 0.3378 0.9998 0.4968; 0.3331 0.1626 0.7410; 0.5040 0.4161 0.7421; 0.3368 0.6713 0.7474; 0.6680 0.9988 0.9957; 0.8292 0.7574 0.9918", "Ti": "0.9994 0.4992 0.9903; 0.1635 0.7531 0.9982; 0.1603 0.7535 0.4990; 0.4986 0.2519 0.9919; 0.3372 0.6682 0.2384; 0.3292 0.4960 0.4978; 0.8339 0.4122 0.2452; 0.6714 0.6677 0.2430", "N": "0.9985 0.0007 0.1999; 0.1642 0.2367 0.1975; 0.9978 0.1662 0.4483; 0.1587 0.4192 0.4565; 0.0010 0.0049 0.6980; 0.1514 0.2559 0.6980; 0.0004 0.1690 0.9494; 0.1700 0.4166 0.9549; 0.9887 0.5098 0.1906; 0.1583 0.7515 0.2035; 0.9924 0.6622 0.4516; 0.1473 0.9108 0.4464; 0.9966 0.5000 0.7074; 0.1506 0.7551 0.6944; 0.0065 0.6612 0.9437; 0.1528 0.9116 0.9503; 0.3332 0.9983 0.2179; 0.5021 0.2487 0.2004; 0.3328 0.1837 0.4510; 0.5076 0.4164 0.4521; 0.3325 0.9823 0.7099; 0.5139 0.2439 0.6993; 0.3334 0.1787 0.9577; 0.4969 0.4219 0.9603; 0.3474 0.5034 0.2066; 0.5042 0.7529 0.2009; 0.3374 0.6716 0.4445; 0.5169 0.9097 0.4470; 0.3188 0.4965 0.6881; 0.5168 0.7493 0.6950; 0.3325 0.6657 0.9734; 0.5041 0.9014 0.9464; 0.6686 0.0022 0.2100; 0.8350 0.2467 0.1987; 0.6693 0.1671 0.4487; 0.8356 0.4149 0.4451; 0.6701 0.0009 0.7002; 0.8346 0.2513 0.6992; 0.6706 0.1782 0.9473; 0.8296 0.4138 0.9532; 0.6664 0.4939 0.1998; 0.8334 0.7542 0.2108; 0.6705 0.6638 0.4425; 0.8349 0.9172 0.4519; 0.6835 0.5072 0.6965; 0.8331 0.7519 0.7017; 0.6579 0.6568 0.9546; 0.8459 0.9254 0.9440"}}, "run_times": ["one phase's search with PET-MAD, and its r²SCAN+rVV10 relaxations in our DFT code, 2 runs (96 atoms): 108 to 246 s each on 8 vCPUs (AMD EPYC).", "one phase's r²SCAN+rVV10 relaxations in our DFT code as a clamped film, with starts and steps from PET-MAD (96 atoms): 121 s on 8 vCPUs (Intel Xeon).", "one route's r²SCAN+rVV10 relaxations and elastic bands in our DFT code, with starts and steps from PET-MAD (96 atoms): 498 s on 8 vCPUs (AMD EPYC 9755).", "r²SCAN+rVV10 single points in our DFT code, with a search for lower electronic states and Bader charges (96 atoms): 759 s on 8 vCPUs (AMD EPYC 9755).", "the phases, bands and saddle relaxed again in r²SCAN, in our DFT code, with steps from PET-MAD (96 atoms): 624 s on 8 vCPUs (AMD EPYC 9755).", "r²SCAN single points in our DFT code, with a search for lower electronic states (96 atoms): 220 s on 8 vCPUs (AMD EPYC 9755).", "the phases, bands and saddle relaxed again in PBEsol, in our DFT code, with steps from PET-MAD (96 atoms): 476 s on 8 vCPUs (AMD EPYC 9755).", "PBEsol single points in our DFT code, with a search for lower electronic states (96 atoms): 232 s on 8 vCPUs (AMD EPYC 9755).", "the phases, bands and saddle relaxed again in LDA, in our DFT code, with steps from PET-MAD (96 atoms): 539 s on 8 vCPUs (AMD EPYC 9755).", "LDA single points in our DFT code, with a search for lower electronic states (96 atoms): 200 s on 8 vCPUs (AMD EPYC 9755).", "HSE06 single points in our DFT code, with a search for lower electronic states (96 atoms): 56 s on one H100."]}